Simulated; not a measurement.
{"formula": "Ti8GaSb2", "space_group": "C2/m", "property": "relaxed structure and formation energy", "method": {"name": "r²SCAN", "program": "dft", "known_error": "On alloys and other crystals with few anions or none in our tests, it missed measured formation enthalpies by 0.05 eV per atom and volumes by 1.5% on average. Its competing phases and elements may have used any of our builds. Put on one zero, their energies agreed within 0.13 meV per atom in nine of ten, but about one magnetic run in fifty ended in another state."}, "notes": ["A learned potential took the relaxation's first steps, and DFT finished it. No distortion of lower symmetry was looked for, except any that an order of spins or orbitals brings, so the crystal may be unstable against one.", "The values with spin–orbit coupling rest on a further run, with no atom moved and the spins started along c. All the others leave it out.", "The hull is built from a list of measured and predicted phases of these elements, in the same method. Most of those were relaxed by a learned potential and then loosely by DFT, which in a few left the potential's cell as it was.", "In our tests the cohesive energies of 22 transition metals missed by 0.4 eV per atom on average, and a compound carries its elements' errors in proportion.", "The states at the Fermi level are averaged over about 0.1 eV.", "A label such as Ti1 counts that element's sites, in the structure's order.", "The formation energy is relative to ω-Ti (lower in r²SCAN than its usual form), α-Ga and rhombohedral Sb.", "Our list of phases has no other structure of this formula, so none was compared.", "r²SCAN can give a metal moments that are too large, or that the real one lacks, and can choose the wrong order."], "caution": "Some of these results are doubtful; see the notes after them.", "structure": {"cell": {"a": 15.521, "b": 3.881, "c": 6.992, "beta": 110.74}, "sites": [["Ti", "4i", 0.0786, 0, 0.4445], ["Ti", "4i", 0.1737, 0, 0.9227], ["Ti", "4i", 0.3593, 0, 0.7938], ["Ti", "4i", 0.4589, 0, 0.2405], ["Ga", "2a", 0, 0, 0], ["Sb", "4i", 0.2926, 0, 0.3372]], "relaxed_in": "r²SCAN", "before_relaxation": {"source": "a calculated one from the Alexandria database", "space_group": "C2/m", "cell": {"a": 15.267, "b": 3.953, "c": 6.943, "beta": 110.62}, "sites": [["Ti", "4i", 0.0805, 0, 0.4415], ["Ti", "4i", 0.1723, 0, 0.9186], ["Ti", "4i", 0.3618, 0, 0.8016], ["Ti", "4i", 0.4596, 0, 0.2382], ["Ga", "2a", 0, 0, 0], ["Sb", "4i", 0.2904, 0, 0.3393]]}}, "values": {"formation_energy_eV_per_atom": -0.372, "energy_above_hull_meV_per_atom": 77, "cohesive_energy_eV_per_atom": 4.5, "band_gap_eV": 0.0, "states_at_fermi_level_per_eV_per_atom": 0.52, "unenhanced_sommerfeld_coefficient_mJ_per_K2_per_mol_of_atoms": 1.23, "density_g_per_cm3": 5.87, "volume_Å3_per_atom": 17.91, "magnetic_order": "antiferromagnetic", "kind_of_order_is_decided_in_this_method": true, "net_moment_μB_per_formula_unit": 0.0, "formation_energy_with_spin_orbit_eV_per_atom": -0.371, "band_gap_with_spin_orbit_eV": 0.0, "states_at_fermi_level_with_spin_orbit_per_eV_per_atom": 0.52, "dimensions_of_bonding": 3, "is_polar": false, "nearest_neighbours_Å": {"Ti–Ti": 2.72, "Ti–Ga": 2.79, "Ti–Sb": 2.82}, "neighbours": {"Ti1": "8 Ti at 2.72 to 3.14 Å, 2 Sb at 2.82 Å and 1 Ga at 2.91 Å", "Ti2": "8 Ti at 2.76 to 3.31 Å, 3 Sb at 2.83 Å and 1 Ga at 2.93 Å [cuboctahedron]", "Ti3": "2 Ga at 2.90 Å, 7 Ti (6 at 2.92 to 2.95 and 1 at 3.31 Å) and 3 Sb (2 at 2.94 and 1 at 2.99 Å) [distorted cuboctahedron]", "Ti4": "9 Ti at 2.72 to 3.39 Å, 2 Ga at 2.79 Å and 1 Sb at 2.89 Å", "Ga": "12 Ti at 2.79 to 2.93 Å [cuboctahedron]", "Sb": "9 Ti at 2.82 to 2.99 Å"}, "shortest_distances_of_other_pairs_Å": {"Sb–Sb": 3.58, "Ga–Ga": 3.88}, "lowest_mixture_of_other_formulas": [{"formula": "Ti5GaSb2", "space_group": "I4/mcm", "share_of_atoms": 0.727, "formation_energy_eV_per_atom": -0.617, "structure_is_from": "OQMD"}, {"formula": "Ti", "share_of_atoms": 0.273}], "energy_above_that_mixture_meV_per_atom": 77}, "notes_on_the_results": {"notes": ["In its magnetic order, a distortion strains the crystal by up to 0.3% and shifts atoms by up to 0.01 Å, which is averaged out in the structure that is given."]}, "run_times": {"relaxation_and_ground_state": ["The learned potential PET-MAD, first guess at the structure, which DFT may not use (11 atoms): 12 s on 4 vCPUs (Intel Xeon).", "r²SCAN single point (11 atoms, 48 k-points, spin-polarised): 91 s on 4 vCPUs (Intel Xeon).", "r²SCAN relaxation, 2 runs (spin-polarised): 55 s (11 atoms, 192 k-points, 8 steps) and 1.9 min (22 atoms, 120 k-points, 6 steps) on 16 vCPUs.", "r²SCAN single point (11 atoms, 240 k-points, light settings): 21 s on 4 vCPUs (Intel Xeon).", "r²SCAN single point, 31 runs (spin-polarised): from 8 s (11 atoms, 240 k-points, light settings) to 1.7 min (22 atoms, 144 k-points, light settings) on 16 vCPUs, summing to 18 min.", "r²SCAN single point with band energies (22 atoms, 240 k-points, bands at 314 k-points, spin-polarised): 2.7 min on 16 vCPUs (AMD EPYC).", "r²SCAN single point with density of states (22 atoms, 60 k-points, 480-point k-mesh for the density of states, spin-polarised): 70 s on 16 vCPUs (AMD EPYC).", "r²SCAN+SOC single point with density of states (22 atoms, 60 k-points, 480-point k-mesh for the density of states): 5.5 min on 16 vCPUs (AMD EPYC).", "Together these used 8.3 vCPU-hours."]}}